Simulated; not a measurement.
{"formula": "S2I2O11", "space_group": "Pna2_1", "property": "electric field gradients and quadrupole couplings", "method": {"name": "r²SCAN+rVV10", "program": "dft", "known_error": "In our tests on 74 crystals, 83 quadrupole couplings of various elements lay typically 10% from the measured ones, and within 25% four times in five, though small ones can be far off."}, "notes": ["The gradients are for atoms at rest. Vzz is the tensor's principal value of largest size. A coupling is the size of eQVzz/h, for the isotope's tabulated quadrupole moment Q (Stone, IAEA, INDC(NDS)-0833, 2021). A site's number counts its element's sites in the structure's order.", "Spin–orbit coupling is left out, which can move the gradients at and beside I. In our tests it moved some heavy elements' by next to nothing, and Bi's in Bi₂Se₃ by over half.", "The remaining notes are on the crystal's structure and ground state.", "A real form can lie above another if it is made at high pressure or temperature. DFT can also misrank two forms, as r²SCAN puts rutile above anatase, and hcp Co above bcc.", "The gap in r²SCAN+rVV10 is typically 20 to 30% too narrow, by our tests.", "With spin–orbit coupling a gap in r²SCAN+rVV10 is usually too narrow, so it needn't be nearer the real one than the gap without."], "caution": "Some of these results are doubtful; see the notes after them.", "values": {"sites": {"S1": {"Vzz_1e21_V_per_m2": 7.09, "asymmetry": 0.49, "isotope": "33S", "quadrupole_coupling_size_MHz": 11.9, "highest_NQR_line_MHz": 6.19}, "S2": {"Vzz_1e21_V_per_m2": 7.41, "asymmetry": 0.48, "isotope": "33S", "quadrupole_coupling_size_MHz": 12.4, "highest_NQR_line_MHz": 6.45}, "I1": {"Vzz_1e21_V_per_m2": -65.0, "asymmetry": 0.4, "Vzz_axis": "at 34° to its shortest bond (to O)", "isotope": "127I", "quadrupole_coupling_size_MHz": 1081, "highest_NQR_line_MHz": 315}, "I2": {"Vzz_1e21_V_per_m2": -62.2, "asymmetry": 0.41, "Vzz_axis": "at 36° to its shortest bond (to O)", "isotope": "127I", "quadrupole_coupling_size_MHz": 1034, "highest_NQR_line_MHz": 301}, "O1": {"Vzz_1e21_V_per_m2": 15.9, "asymmetry": 0.15, "isotope": "17O", "quadrupole_coupling_size_MHz": 9.87, "highest_NQR_line_MHz": 2.95}, "O2": {"Vzz_1e21_V_per_m2": 14.1, "asymmetry": 0.35, "isotope": "17O", "quadrupole_coupling_size_MHz": 8.74, "highest_NQR_line_MHz": 2.56}, "O3": {"Vzz_1e21_V_per_m2": 13.2, "asymmetry": 0.32, "isotope": "17O", "quadrupole_coupling_size_MHz": 8.14, "highest_NQR_line_MHz": 2.4}, "O4": {"Vzz_1e21_V_per_m2": 12.4, "asymmetry": 0.27, "isotope": "17O", "quadrupole_coupling_size_MHz": 7.66, "highest_NQR_line_MHz": 2.26}, "O5": {"Vzz_1e21_V_per_m2": 13.8, "asymmetry": 0.85, "isotope": "17O", "quadrupole_coupling_size_MHz": 8.56, "highest_NQR_line_MHz": 2.32}, "O6": {"Vzz_1e21_V_per_m2": 16.6, "asymmetry": 0.84, "isotope": "17O", "quadrupole_coupling_size_MHz": 10.2, "highest_NQR_line_MHz": 2.78}, "O7": {"Vzz_1e21_V_per_m2": 13.7, "asymmetry": 0.82, "isotope": "17O", "quadrupole_coupling_size_MHz": 8.47, "highest_NQR_line_MHz": 2.31}, "O8": {"Vzz_1e21_V_per_m2": 12.3, "asymmetry": 0.28, "isotope": "17O", "quadrupole_coupling_size_MHz": 7.63, "highest_NQR_line_MHz": 2.26}, "O9": {"Vzz_1e21_V_per_m2": 12.9, "asymmetry": 0.29, "isotope": "17O", "quadrupole_coupling_size_MHz": 8.02, "highest_NQR_line_MHz": 2.37}, "O10": {"Vzz_1e21_V_per_m2": 14.0, "asymmetry": 0.35, "isotope": "17O", "quadrupole_coupling_size_MHz": 8.7, "highest_NQR_line_MHz": 2.55}, "O11": {"Vzz_1e21_V_per_m2": 15.3, "asymmetry": 0.26, "isotope": "17O", "quadrupole_coupling_size_MHz": 9.47, "highest_NQR_line_MHz": 2.8}}}, "structure": {"cell": {"a": 18.179, "b": 4.514, "c": 10.441}, "sites": [["S", "4a", 0.0981, 0.0293, 0], ["S", "4a", 0.153, 0.0141, 0.2526], ["I", "4a", 0.0474, 0.7747, 0.6901], ["I", "4a", 0.1985, 0.6884, 0.5638], ["O", "4a", 0.0458, 0.1637, 0.6893], ["O", "4a", 0.0497, 0.2613, 0.0537], ["O", "4a", 0.0584, 0.8084, 0.9271], ["O", "4a", 0.0901, 0.1512, 0.3102], ["O", "4a", 0.0915, 0.7134, 0.5231], ["O", "4a", 0.1241, 0.8353, 0.1245], ["O", "4a", 0.154, 0.7239, 0.7314], ["O", "4a", 0.1624, 0.1553, 0.9424], ["O", "4a", 0.1889, 0.7802, 0.3227], ["O", "4a", 0.2047, 0.2366, 0.2009], ["O", "4a", 0.2059, 0.302, 0.5493]], "relaxed_in": "r²SCAN+rVV10", "starting_structure": "a calculated one from the Materials Project"}, "ground_state": {"method": "r²SCAN+rVV10", "program": "dft", "energy_above_hull_meV_per_atom": 8, "magnetic_order": "none"}, "notes_on_the_results": {"notes": ["By Löwdin's projections, I1's p orbital along the axis of Vzz holds 1.07 electrons, and the two across it 0.84 each on average; I2's p orbital along the axis of Vzz holds 1.06 electrons, and the two across it 0.84 each on average. These counts move charge from anions to cations, so they compare only between sites with like neighbours, and to about 0.03 electron. In our tests such counts followed large changes of a gradient, but not always those of about 10%.", "Where the asymmetry is near 1, Vzz's sign and axis say little.", "The remaining notes are on the crystal's structure and ground state.", "The crystal lies 8 meV per atom above another structure of this formula, one from the Materials Project in space group P2_1/c, whose strongest bonds, judged by their lengths, form chains.", "The ground state's band edges weren't searched for again with spin–orbit coupling, so its gap with that may be too wide."]}, "run_times": {"this_property": ["r²SCAN+rVV10 single point with electric field gradients (60 atoms, 42 k-points): 77 s on 16 vCPUs (AMD EPYC).", "r²SCAN+rVV10 single point (60 atoms, 42 k-points): 87 s on 16 vCPUs (AMD EPYC).", "Together these used 44 vCPU-minutes."]}}